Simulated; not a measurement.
{"formula": "Sn2As2Se5", "space_group": "P-3m1", "property": "relaxed structure and formation energy", "method": {"name": "r²SCAN+rVV10", "program": "dft", "known_error": "On layered crystals in our tests, it missed measured formation enthalpies by 0.08 eV per atom and volumes by 1.9% on average. Its competing phases and elements may have used one too. Put on one zero, their energies agreed within 0.13 meV per atom in nine of ten, but about one magnetic run in fifty ended in another state."}, "notes": ["The values with spin–orbit coupling rest on a further run, with no atom moved. All the others leave it out.", "The hull is built from a list of measured and predicted phases of these elements, in the same method. Most of those were relaxed by a learned potential and then loosely by DFT, which in a few left the potential's cell as it was.", "A label such as Se1 counts that element's sites, in the structure's order.", "The formation energy is relative to grey Sn, grey As and trigonal Se.", "Our list of phases has no other structure of this formula, so none was compared."], "caution": "Some of these results are doubtful; see the notes after them.", "values": {"formation_energy_eV_per_atom": -0.22, "energy_above_hull_meV_per_atom": 101, "cohesive_energy_eV_per_atom": 3.17, "band_gap_eV": 0.23, "gap_is_direct": false, "least_direct_gap_eV": 0.36, "density_g_per_cm3": 5.88, "volume_Å3_per_atom": 24.56, "magnetic_order": "none", "formation_energy_with_spin_orbit_eV_per_atom": -0.215, "band_gap_with_spin_orbit_eV": 0.2, "least_direct_gap_with_spin_orbit_eV": 0.34, "dimensions_of_bonding": 2, "is_polar": false, "nearest_neighbours_Å": {"As–Se": 2.65, "Sn–Se": 2.91}, "neighbours": {"Sn": "6 Se (3 at 2.91 and 3 at 2.96 Å) [SnSe₆ octahedron, angles 84 to 95°]", "As": "6 Se (3 at 2.65 and 3 at 2.87 Å) [AsSe₆ octahedron, angles 87 to 97°]", "Se1": "6 Sn at 2.96 Å", "Se2": "3 As at 2.65 Å", "Se3": "3 As at 2.87 Å and 3 Sn at 2.91 Å"}, "shortest_distances_of_other_pairs_Å": {"Sn–Sn": 3.96}, "lowest_mixture_of_other_formulas": [{"formula": "SnSe2", "space_group": "P-3m1", "share_of_atoms": 0.667, "formation_energy_eV_per_atom": -0.443, "structure_is_from": "the Materials Project"}, {"formula": "As2Se3", "space_group": "P2_1/c", "share_of_atoms": 0.185, "formation_energy_eV_per_atom": -0.137, "structure_is_from": "the Materials Project"}, {"formula": "As", "share_of_atoms": 0.148}], "energy_above_that_mixture_meV_per_atom": 101}, "structure": {"cell": {"a": 3.957, "c": 16.295}, "sites": [["Sn", "2d", "1/3", "2/3", 0.115], ["As", "2c", 0, 0, 0.3322], ["Se", "1a", 0, 0, 0], ["Se", "2d", "1/3", "2/3", 0.4144], ["Se", "2d", "1/3", "2/3", 0.7742]], "relaxed_in": "r²SCAN+rVV10", "before_relaxation": {"source": "a guess, made by putting other elements into a structure that a learned potential had relaxed, and scaling its cell", "space_group": "P-3m1", "cell": {"a": 4.026, "c": 16.824}, "sites": [["Sn", "2d", "1/3", "2/3", 0.1052], ["As", "2c", 0, 0, 0.3166], ["Se", "1a", 0, 0, 0], ["Se", "2d", "1/3", "2/3", 0.4033], ["Se", "2d", "1/3", "2/3", 0.7925]]}}, "notes_on_the_results": {"notes": ["DFT reaches this structure both by itself and after a learned potential has taken the relaxation's first steps. No distortion of lower symmetry was looked for, except any that an order of spins or orbitals brings, so the crystal may be unstable against one.", "With a gap as narrow as this crystal's, r²SCAN+rVV10 can put the wrong valley lowest, as it does in Ge.", "Through its 6 Se, Sn shares edges with 9 Sn and 3 As, and corners with 3 Sn (Sn–Se–Sn 180°) and 3 As. Through its 6 Se, As shares edges with 3 Sn and 6 As, and corners with 3 Sn.", "The strongest bonds, judged by their lengths, form layers, and the shortest contact between those is Se–Se at 3.61 Å.", "No moments survive from a start with parallel spins.", "The band gap is indirect, from a point near k = (0.06, 0.06, 0) to Γ. At their nearest, the two edges' k-points lie 0.20 Å⁻¹ apart. The least direct gap lies at a point near k = (0.06, 0.06, 0). Here k is in the reciprocal axes of the conventional cell.", "In r²SCAN+rVV10, a gap as narrow as this crystal's is often half the real one, or less."]}, "run_times": {"relaxation_and_ground_state": ["The learned potential PET-MAD, first guess at the structure, which DFT may not use (9 atoms): 16 s on 4 vCPUs (AMD EPYC).", "r²SCAN+rVV10 single point, 5 runs (9 atoms): from 9 s (98 k-points) to 13 s (98 k-points, spin-polarised, light settings) on 4 vCPUs (AMD EPYC), summing to 57 s.", "r²SCAN+rVV10 relaxation, 2 runs (9 atoms): 7 s (225 k-points, 2 steps) and 9 s (144 k-points, 7 steps) on 16 vCPUs (AMD EPYC).", "r²SCAN+rVV10 relaxation, 2 runs (9 atoms, 72 k-points): 16 s (4 steps) and 18 s (6 steps) on 4 vCPUs (AMD EPYC).", "r²SCAN+rVV10 single point with band energies (9 atoms, 144 k-points, bands at 96 k-points): 10 s on 16 vCPUs (AMD EPYC).", "r²SCAN+rVV10 single point with band energies, 2 runs (9 atoms, 144 k-points): 17 s (bands at 37 k-points) and 19 s (bands at 51 k-points) on 4 vCPUs (AMD EPYC).", "r²SCAN+rVV10+SOC single point with band energies (9 atoms, 98 k-points, bands at 10 k-points): 11 s on 16 vCPUs (AMD EPYC).", "Together these used 19 vCPU-minutes."]}}